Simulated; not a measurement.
{"formula": "IrSi", "space_group": "Pnma", "property": "electron–phonon coupling and superconductivity", "method": {"name": "An attempt at harmonic phonons and their coupling to the electrons by linear response in PBEsol, with spin–orbit coupling", "program": "dft", "known_error": "In our tests on 11 heavy superconductors it gave 0.4 to 3.4 times the measured transition temperatures, and typically 0.8 times."}, "notes": ["The second relaxation has no spin–orbit coupling.", "It's in PBEsol since the DFT code's linear response in r²SCAN doesn't take spin–orbit coupling."], "caution": "The crystal's structure or ground state is in some doubt; see the notes after the results.", "values": {"electron_phonon_coupling_lambda": null, "superconducting_temperature_K": null}, "structure": {"cell": {"a": 5.542, "b": 3.25, "c": 6.272}, "sites": [["Ir", "4c", 0.0012, 0.25, 0.2053], ["Si", "4c", 0.1813, 0.25, 0.563]], "relaxed_in": "r²SCAN", "starting_structure": "a measured one from the Crystallography Open Database"}, "ground_state": {"method": "r²SCAN", "program": "dft", "energy_above_hull_meV_per_atom": 0, "magnetic_order": "none"}, "notes_on_the_results": {"notes": ["No value is given. In PBEsol it has an imaginary harmonic phonon, of 2.2i meV at q = (0, 0.33, 0.5) in the reciprocal axes of the cell that is given. The crystal may distort, or be held by its atoms' own motion, or the functional may be wrong. A mode this small can also come from too few k-points. Over the two modes of that frequency, Ir has 63% of the atoms' mean square displacement and Si 37%. That displacement is 57% along b and 40% along c. Of the mean square motion between Ir and its nearest neighbours (Si), 6% is along the bonds and the rest across them. The interpolated phonons have a larger imaginary one, of 3.6i meV at q = (0, 0.5, 0.5) in the reciprocal axes of the cell that is given, which may be a real instability or the interpolation's fault. For the linear response, the crystal was first relaxed again in PBEsol, where its volume is 0.9% smaller.", "The remaining notes are on the crystal's structure and ground state.", "Learned potentials relaxed some other structures of this formula and put them higher, and DFT didn't calculate them, so one may still be lower."]}, "run_times": {"this_property": ["PBEsol single point, 2 runs (8 atoms): 6 s (90 k-points) and 13 s (792 k-points) on 4 vCPUs (AMD EPYC).", "PBEsol relaxation (8 atoms, 320 k-points, 7 steps): 16 s on 4 vCPUs (AMD EPYC).", "PBEsol+SOC DFPT electron–phonon coupling with its ground state, Boltzmann resistivity and Eliashberg equations, stopped early after an imaginary phonon (8 atoms, 324 k-points, 12-point q-mesh): 48 min on 60 vCPUs (Intel Xeon).", "Together these used 48 vCPU-hours."]}}